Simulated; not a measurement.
{"formula": "CaNi2O4", "space_group": "C2/c", "property": "band gap", "method": {"name": "HSE06, without phonons or spin–orbit coupling", "program": "dft", "known_error": "In our tests on 44 magnetic insulators of 3d metals, HSE06 missed the measured gap, mostly an edge of absorption, by 0.7 eV on average, and was usually too wide."}, "notes": ["Coordinates of k are in the reciprocal axes of the conventional cell.", "The remaining notes are on the crystal's structure and ground state.", "r²SCAN+U can choose the wrong magnetic order, or give one to a crystal that really has none."], "caution": "The crystal's structure or ground state is in some doubt; see the notes after the results.", "structure": {"cell": {"a": 7.713, "b": 8.817, "c": 5.886, "beta": 129.21}, "sites": [["Ca", "4e", 0, 0.3872, 0.25], ["Ni", "4a", 0, 0, 0], ["Ni", "4c", 0.25, 0.25, 0], ["O", "8f", 0.0158, 0.2125, 0.0001], ["O", "8f", 0.2338, 0.0368, 0.9062]], "relaxed_in": "r²SCAN+U (U = 2.4 eV on Ni)", "starting_structure": "a calculated one from the Materials Project"}, "values": {"band_gap_eV": 2.43, "gap_type": "indirect", "valence_top_at": "Γ", "conduction_bottom_at": "zone-boundary point k = (1, 0, −0.5)", "least_direct_gap_eV": 2.64, "least_direct_gap_at": "zone-boundary point k = (0.5, 0.5, −0.5)", "sizes_of_the_largest_moments_within_atomic_spheres_μB": {"Ni": 0.92, "O": 0.11}}, "ground_state": {"method": "r²SCAN+U", "program": "dft", "energy_above_hull_meV_per_atom": 83, "band_gap_eV": 1.01, "magnetic_order": "antiferromagnetic"}, "notes_on_the_results": {"notes": ["The remaining notes are on the crystal's structure and ground state.", "The crystal's relaxation began in space group P-1 with 14 atoms in the primitive cell, and ended within 0.03 Å of the higher symmetry of space group C2/c.", "Another structure of this formula, one from the Materials Project in space group Pnma, lies 74 meV per atom below the crystal."]}, "run_times": {"this_property": ["HSE06 single point with band energies (14 atoms, 4×4×4 k-mesh, bands at 4 k-points, spin-polarised): 51 s on 16 vCPUs (AMD EPYC)."]}}